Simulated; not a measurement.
{"formula": "MnB4", "space_group": "P2_1/c", "property": "the elastic constants, and the bulk, shear and Young's moduli", "method": {"name": "small strains, starting from the crystal as relaxed in revTPSS", "program": "VASP 6.6.1", "run_in": "revTPSS", "as_run": ["VASP strained the relaxed crystal, in revTPSS."], "in_general": "The cell is strained slightly along each independent direction, its atoms are relaxed, and the elastic constants are read from the stresses, in the ground state's own method and magnetic order. The moduli are Hill's means for a dense polycrystal at 0 K. They say how a perfect crystal gives at first, and nothing of when it yields or breaks. Our DFT code, VASP or ABINIT gives the forces and stresses, and our own scripts fit the constants to them. Outside our DFT code they also relax the atoms, and they correct VASP's stress for its cutoff."}, "notes": ["VASP strained the relaxed crystal, in revTPSS."], "values": {"bulk_modulus_in_GPa": 292, "shear_modulus_in_GPa": 252, "Young's_modulus_in_GPa": 586}, "structure": {"cell": {"a": 5.386, "b": 5.343, "c": 5.421, "beta": 114.78}, "sites": [["Mn", "4e", 0.2295, 0.0007, 0.2228], ["B", "4e", 0.135, 0.687, 0.3612], ["B", "4e", 0.1712, 0.1288, 0.8228], ["B", "4e", 0.3367, 0.6288, 0.157], ["B", "4e", 0.3719, 0.1818, 0.6228]], "relaxed_in": "revTPSS", "starting_structure": "a calculated one from the Materials Project"}, "notes_on_the_results": {"notes": ["Elastic constants in GPa (atoms relaxed under strains of about 2%, x along a and y in the plane of a and b): C₁₁ = 552, C₁₂ = 93.2, C₁₃ = 117, C₂₂ = 922, C₂₃ = 112, C₃₃ = 564, C₄₄ = 252, C₅₅ = 212, C₆₆ = 249, C₁₅ = 17.9, C₂₅ = 3.8, C₃₅ = −15.3, C₄₆ = −10.4.", "A polycrystal, by Hill's mean: bulk modulus 292 GPa, shear modulus 252 GPa, Young's modulus 586 GPa, Poisson's ratio 0.16."]}, "run_times": {"this_calculation": ["The learned potential PET-OMat, finite-difference Hessian to precondition DFT's relaxation, 8 runs (20 atoms): 12 to 19 s each on 4 vCPUs (AMD EPYC), summing to 2.0 min.", "VASP, revTPSS relaxation in a fixed cell for the elastic constants, 8 runs (20 atoms, 11×11×11 k-mesh): from 23 min (4 steps) to 2.2 h (15 steps) on 32 vCPUs, summing to 8.2 h.", "Together these used 264 vCPU-hours."]}}